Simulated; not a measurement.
{"series": "on hydroxylated monoclinic ZrO₂(-111), with 4.5 bridging OH per nm²: first a precursor of Zr binds at O–H and loses NMe₂ as HNMe₂; then the grafted group loses NMe₂ as HNMe₂ to another O–H; and in this step H₂O replaces the grafted group's NMe₂ with OH, releasing HNMe₂", "what_changes": "the rest of the precursor", "about": "These values are gathered from the members' own records, and the series may have further members that aren't given here. A pair of members is compared in the methods that have both. The methods disagree on it if two put it in opposite orders, each by more than any stated margin, and it's otherwise too close to tell if one is within that margin. Signs are counted likewise. A percentage is null where the mean size is within the margin. Agreement between methods doesn't show that they're right.", "quantities": [{"quantity": "the adsorption energy, in eV", "methods_and_checks": ["Plane-wave PAW DFT on slabs in the DFT code, with no zero-point terms. A learned potential proposed the structures, r²SCAN+rVV10 converged them, and any other method is a single point on those. This sort of step missed our check against measurements. Against 4 measured apparent activation energies, of silanes with silica's OH and of water with Al–CH₃, with zero-point terms added, r²SCAN+rVV10 was off by 0.27 eV on average (31% of their mean size), and too low in 2. On the same structures the error was 0.26 eV (30%) in HSE06-D3(BJ), 0.28 eV (33%) in rev-vdW-DF2, 0.48 eV (56%) in RPBE. Of 5 differences over 0.3 eV between those cases, r²SCAN+rVV10 had the right sign in 3, and was off by 0.45 eV (55%) on average. One reference was measured in supercritical CO₂, and one is our slope through two measured rates. No barrier of a metal precursor, or on a nitride, was checked. As a rough test of energies, one molecule's ligand exchanges in r²SCAN+rVV10 released this share of a whole cycle's measured heat, which includes the film's condensation: 72% for Al₂O₃. RPBE has no dispersion term, so can put a state that dispersion binds, as it does a large adsorbed molecule, far too high. The methods' agreement is therefore also counted without it."], "members": [{"member": "Zr(NMe₂)₄", "note": "Its own record lists a doubt. It counts from a metastable form of the surface, which other members may not. In its adsorbed state a bond of the surface's own has already changed. Its path starts with one bond already parted, for which no saddle was located. Its largest rise ends at a product far above its lowest.", "r²SCAN+rVV10": -1.45, "HSE06-D3(BJ)": -1.41, "rev-vdW-DF2": -1.29, "RPBE": -0.81, "ωB97M-V": -1.41}, {"member": "ZrCp(NMe₂)₃", "note": "Its own record lists a doubt. In its adsorbed state a bond of the surface's own has already changed.", "r²SCAN+rVV10": -1.17, "HSE06-D3(BJ)": -1.16, "rev-vdW-DF2": -1.0, "RPBE": -0.45, "ωB97M-V": -1.12}], "agreement": {"margin": 0.03, "all methods but RPBE": {"on_each_member's_sign": {"agree": 2, "disagree": 0}, "on_each_pair's_order": {"agree": 1, "disagree": 0}}, "all methods": {"on_each_member's_sign": {"agree": 2, "disagree": 0}, "on_each_pair's_order": {"agree": 1, "disagree": 0}}, "HSE06-D3(BJ) against r²SCAN+rVV10": {"on_each_member's_sign": {"agree": 2, "disagree": 0}, "on_each_pair's_order": {"agree": 1, "disagree": 0}, "mean_difference": 0.025, "mean_absolute_difference_as_percent_of_the_mean_size": 1.9, "mean_absolute_difference_in_changes_between_members_as_percent_of_their_mean_size": 10.7}, "rev-vdW-DF2 against r²SCAN+rVV10": {"on_each_member's_sign": {"agree": 2, "disagree": 0}, "on_each_pair's_order": {"agree": 1, "disagree": 0}, "mean_difference": 0.165, "mean_absolute_difference_as_percent_of_the_mean_size": 12.6, "mean_absolute_difference_in_changes_between_members_as_percent_of_their_mean_size": 3.6}, "ωB97M-V against r²SCAN+rVV10": {"on_each_member's_sign": {"agree": 2, "disagree": 0}, "on_each_pair's_order": {"agree": 1, "disagree": 0}, "mean_difference": 0.045, "mean_absolute_difference_as_percent_of_the_mean_size": 3.4, "mean_absolute_difference_in_changes_between_members_as_percent_of_their_mean_size": 3.6}, "RPBE against r²SCAN+rVV10": {"on_each_member's_sign": {"agree": 2, "disagree": 0}, "on_each_pair's_order": {"agree": 1, "disagree": 0}, "mean_difference": 0.68, "mean_absolute_difference_as_percent_of_the_mean_size": 51.9, "mean_absolute_difference_in_changes_between_members_as_percent_of_their_mean_size": 28.6}}}, {"quantity": "the reaction energy, in eV", "methods_and_checks": ["Plane-wave PAW DFT on slabs in the DFT code, with no zero-point terms. A learned potential proposed the structures, r²SCAN+rVV10 converged them, and any other method is a single point on those. This sort of step missed our check against measurements. Against 4 measured apparent activation energies, of silanes with silica's OH and of water with Al–CH₃, with zero-point terms added, r²SCAN+rVV10 was off by 0.27 eV on average (31% of their mean size), and too low in 2. On the same structures the error was 0.26 eV (30%) in HSE06-D3(BJ), 0.28 eV (33%) in rev-vdW-DF2, 0.48 eV (56%) in RPBE. Of 5 differences over 0.3 eV between those cases, r²SCAN+rVV10 had the right sign in 3, and was off by 0.45 eV (55%) on average. One reference was measured in supercritical CO₂, and one is our slope through two measured rates. No barrier of a metal precursor, or on a nitride, was checked. As a rough test of energies, one molecule's ligand exchanges in r²SCAN+rVV10 released this share of a whole cycle's measured heat, which includes the film's condensation: 72% for Al₂O₃. RPBE has no dispersion term, so can put a state that dispersion binds, as it does a large adsorbed molecule, far too high. The methods' agreement is therefore also counted without it."], "members": [{"member": "Zr(NMe₂)₄", "note": "Its own record lists a doubt. It counts from a metastable form of the surface, which other members may not. Its largest rise ends at a product far above its lowest.", "r²SCAN+rVV10": -0.79, "HSE06-D3(BJ)": -0.66, "rev-vdW-DF2": -0.77, "RPBE": -1.21, "ωB97M-V": -0.84}, {"member": "ZrCp(NMe₂)₃", "note": "Its own record lists a doubt.", "r²SCAN+rVV10": -0.66, "HSE06-D3(BJ)": -0.57, "rev-vdW-DF2": -0.63, "RPBE": -1.26, "ωB97M-V": -0.59}], "agreement": {"margin": 0.03, "all methods but RPBE": {"on_each_member's_sign": {"agree": 2, "disagree": 0}, "on_each_pair's_order": {"agree": 1, "disagree": 0}}, "all methods": {"on_each_member's_sign": {"agree": 2, "disagree": 0}, "on_each_pair's_order": {"agree": 0, "disagree": 1}}, "HSE06-D3(BJ) against r²SCAN+rVV10": {"on_each_member's_sign": {"agree": 2, "disagree": 0}, "on_each_pair's_order": {"agree": 1, "disagree": 0}, "mean_difference": 0.11, "mean_absolute_difference_as_percent_of_the_mean_size": 15.2, "mean_absolute_difference_in_changes_between_members_as_percent_of_their_mean_size": 30.8}, "rev-vdW-DF2 against r²SCAN+rVV10": {"on_each_member's_sign": {"agree": 2, "disagree": 0}, "on_each_pair's_order": {"agree": 1, "disagree": 0}, "mean_difference": 0.025, "mean_absolute_difference_as_percent_of_the_mean_size": 3.4, "mean_absolute_difference_in_changes_between_members_as_percent_of_their_mean_size": 7.7}, "ωB97M-V against r²SCAN+rVV10": {"on_each_member's_sign": {"agree": 2, "disagree": 0}, "on_each_pair's_order": {"agree": 1, "disagree": 0}, "mean_difference": 0.01, "mean_absolute_difference_as_percent_of_the_mean_size": 8.3, "mean_absolute_difference_in_changes_between_members_as_percent_of_their_mean_size": 92.3}, "RPBE against r²SCAN+rVV10": {"on_each_member's_sign": {"agree": 2, "disagree": 0}, "on_each_pair's_order": {"agree": 0, "disagree": 1}, "mean_difference": -0.51, "mean_absolute_difference_as_percent_of_the_mean_size": 70.3, "mean_absolute_difference_in_changes_between_members_as_percent_of_their_mean_size": 138.5}}}]}